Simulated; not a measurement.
{"material": "amorphous SiO₂/largely crystalline HfO₂ with an oxide layer of 50% La and 50% Ta", "family": "dipole layers between amorphous silica and largely crystalline hafnia", "design": {"dopant": "La", "codopant": "Ta", "share": 50}, "added_cations_1e14_per_cm2": {"La": 3.63, "Ta": 3.63}, "method": "Learned potentials made this structure. NEP89 quenched the two films, and PET-MAD relaxed them, and then, with every mass set to 25 u, melted the middle of the stack at 5000 K, held it at 3200 K for 4.5 ps, cooled it to 1400 K in 9 ps and then to 100 K, and relaxed it. r²SCAN at 500 eV (PAW, Γ point, dipole correction) then relaxed it for up to 12 steps, towards 0.12 eV/Å. Atoms tagged 0 stayed where the potentials put them, and those tagged 2 moved as one body. The undoped stacks' and crystalline oxides' values were calculated beforehand in the DFT code, with the same PAW files. A threshold shift is the vacuum step of a blank, which is the same stack with a layer of HfO₂, less this stack's.", "check_against_measurements": "This method missed its check: for six elements, differences between mean shifts were 0.32 V off, where 0.25 was allowed and predicting no change gives 0.44. That supports a large change's direction, and not its size. The other quantities are unchecked.", "limits": "There is no silicon channel, gate metal or fixed charge, and the layer was put at the interface by hand. The potentials have no explicit long-range electrostatics. PET-MAD's energies favour large dipoles more than r²SCAN's do, so it probably exaggerates differences between layers. The slab's free faces can set its gap. The melt's height is fixed by an assumed volume for each oxide, which the added thickness mostly repeats.", "note": "This is one small glass. Its step scatters from glass to glass by 0.6 to 1.2 V, depending on the layer, so only the mean of many is a prediction. A state's shares are as the DFT code divides it among the atoms, and another division would give other shares.", "zero_of_the_shifts": "The blank only adds HfO₂ to HfO₂, which should shift nothing, yet its vacuum step lies 0.26 ± 0.05 V from that of the stack with no layer, for an unknown cause. So the zero of these shifts is unsure by about that much, and those from the blank were mostly more negative than the measured ones.", "threshold_shift_of_all_cells_V": {"mean": -0.384, "standard_error": 0.066, "cells": 128, "mean_from_the_stack_with_no_layer": -0.119}, "r2SCAN": {"vacuum_step_hafnia_less_silica_eV": -2.322, "slab_gap_eV": 3.612, "highest_filled_state_shares": {"O": 0.94, "Si": 0.04, "Hf": 0.0, "La": 0.03, "Ta": 0.0}, "lowest_empty_state_shares": {"O": 0.38, "Si": 0.0, "Hf": 0.6, "La": 0.0, "Ta": 0.01}, "threshold_shift_V": 0.751, "largest_force_left_eV_per_angstrom": 0.185, "dopants": {"La": {"effective_coordination_number": 5.37, "oxygen_bond_angstrom": 2.412, "share_of_its_oxygens_on_Si": 0.44, "share_of_its_oxygens_on_Hf": 0.56}, "Ta": {"effective_coordination_number": 5.27, "oxygen_bond_angstrom": 1.964, "share_of_its_oxygens_on_Si": 0.14, "share_of_its_oxygens_on_Hf": 0.82}}, "Si_O_Si_bridges": 42, "oxygens_on_one_Si": 12, "O_O_bonds": 0}, "structure_from_the_learned_potentials": {"cell_angstrom": [10.5, 10.5, 30.0], "elements": "O Si Si O O Si Si O O Si O O O O O O Si Si O O O O O Si O O O O O Si O O Si Si Si O O O O O Si O Si O O Si O Si O O O O O O Si Si Si O Si O Si O O O O O Si Si Si O O O O O O O Hf O O Hf Hf O Hf O Hf O O Hf O O O Hf O O Hf O Hf O O Hf O O O O Hf O O O Hf Hf O O O Hf O Hf O Hf O O O Hf O Hf O Hf O O O Hf O O Hf O O Hf O Hf O O O Hf O O O La O O O La Ta O Ta O O O O O O O La O Ta Ta O O La O", "tags": "011101101001001000001100111100000101100011010011010001100011010011011000122121121211212112122221111211222212211222212111211221121211122122112122111111111111111111111111", "positions_angstrom": [[3.617, 1.126, 7.544], [0.887, 2.143, 14.446], [9.389, 1.01, 12.258], [4.97, 1.092, 12.128], [2.63, 7.328, 5.718], [7.428, 5.901, 11.413], [4.444, 2.281, 11.189], [6.095, 4.151, 5.955], [7.331, 0.571, 9.813], [1.507, 3.139, 6.34], [9.418, 0.23, 6.172], [1.916, 8.13, 10.211], [2.141, 4.634, 6.102], [0.182, 6.115, 6.164], [5.774, 2.872, 10.381], [10.441, 2.784, 6.008], [6.279, 2.517, 6.145], [1.749, 6.162, 6.494], [7.219, 9.412, 7.023], [8.988, 1.961, 8.094], [6.805, 7.071, 16.091], [7.971, 1.607, 12.713], [2.459, 2.173, 5.444], [8.832, 9.543, 7.124], [4.661, 2.999, 14.657], [4.884, 8.421, 11.292], [8.458, 7.197, 11.097], [2.713, 6.828, 12.382], [9.32, 8.074, 6.728], [2.61, 7.685, 8.813], [4.846, 8.746, 6.485], [6.202, 2.205, 7.744], [6.778, 5.261, 6.945], [9.785, 8.635, 13.433], [9.443, 6.507, 7.1], [9.718, 1.159, 10.664], [7.286, 5.579, 12.975], [1.699, 2.822, 7.935], [9.465, 6.393, 8.731], [7.808, 2.2, 5.693], [1.427, 7.273, 11.5], [6.017, 6.135, 10.681], [3.26, 8.761, 6.261], [0.486, 6.065, 10.914], [5.09, 1.649, 5.428], [9.194, 1.832, 6.47], [3.24, 1.761, 10.137], [3.471, 6.829, 13.826], [9.324, 9.931, 8.623], [8.509, 4.865, 10.704], [3.969, 6.852, 9.127], [2.619, 8.9, 7.739], [6.53, 4.688, 8.445], [0.139, 1.559, 13.134], [3.566, 3.667, 13.696], [3.077, 2.262, 8.572], [6.088, 8.315, 7.391], [6.265, 6.781, 6.9], [9.488, 6.131, 10.301], [5.416, 8.81, 18.344], [3.602, 1.123, 5.914], [3.87, 3.51, 12.118], [8.343, 5.433, 6.601], [1.749, 6.509, 8.101], [0.038, 9.008, 14.818], [0.441, 8.078, 12.472], [5.746, 3.326, 8.822], [8.819, 0.843, 9.313], [5.165, 7.41, 10.109], [5.972, 8.356, 9.023], [3.092, 10.142, 5.411], [4.138, 3.494, 8.672], [3.829, 1.169, 18.663], [0.206, 7.901, 22.566], [0.255, 9.652, 24.52], [4.413, 9.741, 20.781], [1.621, 9.65, 23.046], [8.55, 7.754, 14.054], [10.295, 9.628, 20.77], [6.87, 2.644, 23.064], [8.969, 8.088, 20.775], [5.459, 0.898, 22.576], [7.625, 2.5, 19.02], [5.769, 1.851, 16.788], [9.462, 4.395, 24.156], [7.181, 9.076, 20.824], [8.314, 9.648, 24.586], [10.249, 4.63, 20.446], [6.282, 4.078, 18.758], [7.981, 4.394, 22.777], [3.717, 9.858, 16.439], [6.87, 6.145, 23.064], [3.057, 9.648, 24.58], [8.316, 6.148, 24.586], [1.621, 2.65, 23.043], [6.25, 9.762, 16.11], [5.389, 8.107, 20.298], [3.453, 4.23, 18.465], [6.504, 6.188, 20.948], [6.873, 9.646, 23.059], [3.93, 2.868, 20.675], [1.864, 7.932, 19.899], [5.5, 2.644, 24.536], [5.454, 4.393, 22.578], [1.62, 6.15, 23.045], [2.736, 7.901, 22.762], [1.346, 5.432, 17.117], [7.984, 7.896, 22.772], [9.46, 7.897, 24.156], [5.246, 4.634, 20.376], [0.218, 9.963, 17.213], [5.456, 7.889, 22.577], [8.314, 2.644, 24.589], [9.462, 0.897, 24.154], [5.501, 6.142, 24.536], [4.884, 8.059, 16.08], [0.204, 4.399, 22.564], [4.997, 1.146, 20.536], [4.112, 6.558, 17.105], [6.376, 0.809, 19.062], [0.257, 2.65, 24.521], [2.473, 2.646, 19.19], [6.527, 2.619, 20.93], [4.203, 4.398, 24.158], [5.499, 9.646, 24.527], [2.556, 6.347, 18.596], [1.548, 5.262, 20.032], [2.738, 0.898, 22.76], [9.1, 2.89, 20.393], [4.203, 7.897, 24.158], [9.565, 5.085, 18.581], [4.217, 6.391, 19.906], [10.295, 1.186, 20.467], [2.734, 4.402, 22.762], [0.256, 6.148, 24.522], [10.034, 1.429, 16.952], [0.209, 0.904, 22.564], [4.204, 0.897, 24.156], [1.364, 0.493, 19.365], [1.202, 2.658, 20.857], [7.987, 0.896, 22.769], [1.736, 9.371, 15.875], [3.058, 2.649, 24.572], [3.057, 6.151, 24.577], [9.551, 8.191, 18.812], [4.947, 4.353, 16.672], [9.137, 9.896, 12.623], [8.636, 0.606, 15.806], [6.96, 4.375, 15.328], [6.491, 10.034, 11.529], [0.788, 9.116, 18.977], [9.321, 6.211, 21.061], [5.196, 0.223, 17.507], [1.778, 8.134, 17.504], [1.304, 0.938, 15.474], [8.663, 2.991, 17.319], [2.094, 3.067, 13.988], [9.13, 0.904, 18.796], [2.729, 7.856, 14.883], [0.797, 2.889, 17.956], [6.943, 2.031, 14.726], [9.336, 5.65, 15.689], [10.276, 4.496, 16.995], [7.705, 6.001, 14.811], [3.492, 5.234, 14.232], [10.383, 2.999, 15.428], [8.521, 8.937, 16.486], [4.99, 7.34, 14.154]]}, "structure_after_r2SCAN": {"cell_angstrom": [10.5, 10.5, 30.0], "elements": "O Si Si O O Si Si O O Si O O O O O O Si Si O O O O O Si O O O O O Si O O Si Si Si O O O O O Si O Si O O Si O Si O O O O O O Si Si Si O Si O Si O O O O O Si Si Si O O O O O O O Hf O O Hf Hf O Hf O Hf O O Hf O O O Hf O O Hf O Hf O O Hf O O O O Hf O O O Hf Hf O O O Hf O Hf O Hf O O O Hf O Hf O Hf O O O Hf O O Hf O O Hf O Hf O O O Hf O O O La O O O La Ta O Ta O O O O O O O La O Ta Ta O O La O", "tags": "011101101001001000001100111100000101100011010011010001100011010011011000122121121211212112122221111211222212211222212111211221121211122122112122111111111111111111111111", "positions_angstrom": [[3.617, 1.126, 7.544], [0.623, 2.242, 14.292], [9.207, 1.027, 12.138], [4.904, 1.224, 12.215], [2.63, 7.328, 5.718], [7.386, 5.821, 11.321], [4.398, 2.357, 11.193], [6.095, 4.151, 5.955], [7.287, 0.571, 9.743], [1.507, 3.139, 6.34], [9.418, 0.23, 6.172], [1.853, 8.124, 10.184], [2.141, 4.634, 6.102], [0.182, 6.115, 6.164], [5.755, 2.892, 10.394], [10.441, 2.784, 6.008], [6.279, 2.517, 6.145], [1.749, 6.162, 6.494], [7.219, 9.412, 7.023], [8.988, 1.961, 8.094], [6.491, 7.36, 16.056], [7.784, 1.606, 12.588], [2.459, 2.173, 5.444], [8.832, 9.543, 7.124], [4.279, 2.954, 14.627], [4.882, 8.352, 11.315], [8.434, 7.101, 11.066], [2.603, 6.853, 12.34], [9.32, 8.074, 6.728], [2.61, 7.685, 8.813], [4.846, 8.746, 6.485], [6.202, 2.205, 7.744], [6.778, 5.261, 6.945], [9.532, 8.633, 13.235], [9.443, 6.507, 7.1], [9.652, 1.244, 10.594], [7.134, 5.503, 12.862], [1.699, 2.822, 7.935], [9.465, 6.393, 8.731], [7.808, 2.2, 5.693], [1.317, 7.257, 11.446], [5.993, 6.085, 10.582], [3.26, 8.761, 6.261], [0.465, 5.98, 10.884], [5.09, 1.649, 5.428], [9.194, 1.832, 6.47], [3.235, 1.768, 10.141], [3.333, 6.837, 13.78], [9.324, 9.931, 8.623], [8.479, 4.774, 10.649], [3.969, 6.852, 9.127], [2.619, 8.9, 7.739], [6.53, 4.688, 8.445], [-0.068, 1.536, 13.037], [3.304, 3.703, 13.595], [3.077, 2.262, 8.572], [6.088, 8.315, 7.391], [6.265, 6.781, 6.9], [9.469, 6.041, 10.274], [4.924, 9.004, 18.077], [3.602, 1.123, 5.914], [3.787, 3.622, 12.056], [8.343, 5.433, 6.601], [1.749, 6.509, 8.101], [-0.223, 9.048, 14.617], [0.246, 8.022, 12.366], [5.746, 3.326, 8.822], [8.782, 0.84, 9.272], [5.168, 7.391, 10.089], [5.972, 8.356, 9.023], [3.092, 10.142, 5.411], [4.138, 3.494, 8.672], [3.382, 1.548, 18.35], [-0.432, 8.081, 22.298], [-0.383, 9.833, 24.253], [3.784, 9.919, 20.474], [0.983, 9.831, 22.778], [8.192, 7.887, 13.842], [9.656, 9.767, 20.525], [6.232, 2.824, 22.797], [8.37, 8.203, 20.513], [4.821, 1.079, 22.308], [7.029, 2.61, 18.599], [5.688, 2.094, 16.807], [8.824, 4.575, 23.889], [6.591, 9.226, 20.571], [7.676, 9.828, 24.318], [9.666, 4.703, 20.132], [5.882, 4.315, 18.527], [7.343, 4.574, 22.51], [3.326, 10.063, 16.271], [6.232, 6.325, 22.796], [2.419, 9.829, 24.313], [7.678, 6.328, 24.318], [0.983, 2.83, 22.776], [5.838, 10.059, 15.912], [4.803, 8.298, 20.054], [3.194, 4.498, 18.42], [5.948, 6.376, 20.685], [6.235, 9.826, 22.792], [3.302, 3.038, 20.572], [1.072, 7.815, 19.71], [4.862, 2.824, 24.269], [4.816, 4.574, 22.31], [0.982, 6.331, 22.778], [2.098, 8.081, 22.494], [0.948, 5.508, 16.843], [7.346, 8.076, 22.505], [8.822, 8.077, 23.888], [4.717, 4.786, 20.098], [-0.178, 10.065, 16.991], [4.818, 8.07, 22.31], [7.676, 2.824, 24.322], [8.824, 1.078, 23.887], [4.863, 6.323, 24.269], [4.546, 8.221, 16.036], [-0.434, 4.58, 22.297], [4.371, 1.344, 20.279], [3.719, 6.713, 16.996], [5.853, 0.869, 18.951], [-0.381, 2.83, 24.254], [1.921, 3.077, 19.058], [5.893, 2.823, 20.632], [3.565, 4.578, 23.891], [4.861, 9.827, 24.259], [2.082, 6.467, 18.366], [1.068, 5.063, 19.603], [2.1, 1.079, 22.492], [8.507, 3.017, 20.03], [3.565, 8.077, 23.891], [9.103, 5.262, 18.278], [3.611, 6.626, 19.786], [9.719, 1.305, 20.166], [2.096, 4.583, 22.494], [-0.382, 6.328, 24.255], [9.666, 1.563, 16.721], [-0.429, 1.084, 22.296], [3.566, 1.077, 23.889], [0.842, 0.529, 19.219], [0.562, 2.797, 20.64], [7.349, 1.077, 22.502], [1.413, 9.502, 15.716], [2.42, 2.83, 24.305], [2.419, 6.331, 24.31], [8.973, 8.375, 18.539], [4.526, 4.471, 16.496], [8.957, 9.893, 12.372], [8.326, 0.779, 15.482], [6.473, 4.597, 15.208], [6.353, 10.104, 11.445], [0.243, 9.198, 18.773], [8.816, 6.338, 20.749], [4.783, 0.452, 17.312], [1.429, 8.304, 17.365], [1.006, 1.081, 15.38], [8.276, 3.146, 16.996], [1.809, 3.133, 13.727], [8.613, 1.006, 18.451], [2.66, 7.998, 14.757], [0.326, 3.007, 17.756], [6.639, 2.194, 14.508], [8.85, 5.81, 15.465], [9.808, 4.648, 16.696], [7.178, 6.215, 14.648], [3.221, 5.246, 14.21], [10.09, 3.15, 15.187], [8.15, 9.118, 16.24], [4.9, 7.173, 14.15]]}, "run_times": ["melt and quench of 2 cells with the learned potential PET-MAD, 64 runs (168 atoms): 2,310 to 6,753 s each on 4 vCPUs (AMD EPYC, Intel Xeon).", "r²SCAN relaxation, 128 runs (168 atoms): 128 to 709 s each on 16 vCPUs (AMD EPYC, Intel Xeon).", "HSE06 single point, 4 runs (168 atoms): 451 to 754 s each on 16 vCPUs (AMD EPYC)."]}